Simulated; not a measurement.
{"formula": "Ca2FeTaO6", "space_group": "P2_1/c", "property": "electronic permittivity and Born charges", "method": {"name": "HSE06 perturbation theory, with the ions held, on the structure from r²SCAN+U (U = 2.5 eV on Fe), in its magnetic order", "program": "dft", "known_error": "In our tests of HSE06 on 15 magnetic insulators, beside four in which it gave no value or didn't finish, the electronic permittivity was typically 6% from the measured one, and no crystal's mean error was much over 10%, except in two compounds of Eu, whose values were 20 and 51% too high."}, "notes": ["The indices and the reflectance, at normal incidence, hold well below the gap and above the vibrations, and the polarisability is by Clausius and Mossotti's relation. A single permittivity is a mean over directions, and the single index and the reflectance follow from the mean electronic permittivity. The principal indices are listed lowest first, and the birefringence is their spread.", "Tensors have x along a and y in the plane of a and b, and a Born tensor is that of the atom at its site's listed position, with a row for each direction of the field. An element's sites are numbered in the structure's order.", "The structure's stability wasn't tested in HSE06.", "The values leave out spin–orbit coupling.", "The remaining notes are on the crystal's structure and ground state.", "In our tests on oxides, the gap in r²SCAN with a U missed measured ones by 0.5 eV on average, and was about as often too wide as too narrow.", "r²SCAN+U can choose the wrong magnetic order, or give one to a crystal that really has none."], "caution": "The crystal's structure or ground state is in some doubt; see the notes after the results.", "structure": {"cell": {"a": 5.428, "b": 5.566, "c": 9.441, "beta": 124.91}, "sites": [["Ca", "4e", 0.2371, 0.0486, 0.7486], ["Fe", "2a", 0, 0, 0], ["Ta", "2d", 0.5, 0, 0.5], ["O", "4e", 0.1612, 0.2026, 0.4546], ["O", "4e", 0.2511, 0.7089, 0.4518], ["O", "4e", 0.3417, 0.0272, 0.2523]], "relaxed_in": "r²SCAN+U (U = 2.5 eV on Fe)", "starting_structure": "a guess, made by putting other elements into another crystal's structure, and relaxing or resizing it with learned potentials"}, "values": {"electronic_permittivity": 4.52, "refractive_index": 2.13, "principal_refractive_indices": [2.119, 2.127, 2.134], "birefringence": 0.014, "reflectance_below_the_gap": 0.13, "electronic_polarisability_Å3_per_formula_unit": 15.1, "electronic_permittivity_tensor": [[4.51, 0, 0.02], [0, 4.55, 0], [0.02, 0, 4.51]], "born_charges_e": [{"site": "Ca", "mean": 2.41, "tensor": [[2.45, 0.12, 0.04], [0.17, 2.41, 0.02], [-0.02, 0.06, 2.39]]}, {"site": "Fe", "mean": 4.47, "tensor": [[4.4, 0.37, -0.51], [-0.31, 4.54, 0.06], [0.46, 0.17, 4.48]]}, {"site": "Ta", "mean": 7.05, "tensor": [[7.01, 0.5, 0.69], [-0.32, 7.08, -0.08], [-0.47, -0.21, 7.06]]}, {"site": "O1", "mean": -2.72, "tensor": [[-3.27, 1.24, -0.15], [1.32, -3.03, 0.08], [-0.12, 0.03, -1.85]]}, {"site": "O2", "mean": -2.73, "tensor": [[-2.92, -1.31, -0.17], [-1.28, -3.42, -0.26], [-0.12, -0.21, -1.86]]}, {"site": "O3", "mean": -2.73, "tensor": [[-1.98, 0, 0.2], [0.14, -1.76, 0.09], [0.27, 0.12, -4.45]]}]}, "ground_state": {"method": "r²SCAN+U", "program": "dft", "energy_above_hull_meV_per_atom": 0, "magnetic_order": "antiferromagnetic"}, "notes_on_the_results": {"notes": ["The remaining notes are on the crystal's structure and ground state.", "Learned potentials relaxed some other structures of this formula and put them higher, and DFT didn't calculate them, so one may still be lower."]}, "run_times": {"this_property": ["HSE06 single point (40 atoms, 12 k-points, spin-polarised): 55 s on 16 vCPUs (AMD EPYC).", "HSE06 DFPT permittivity and Born charges with their ground state (40 atoms, 12 k-points, further k-points of its own for the field's response, spin-polarised): 20 min on 32 vCPUs (Intel Xeon).", "Together these used 11 vCPU-hours."]}}